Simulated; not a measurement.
{"formula": "Sr2AgSn", "space_group": "P4/mmm", "property": "orbital make-up of the electronic states", "method": {"name": "r²SCAN, with Löwdin's projections of the states", "program": "our DFT code", "known_error": "In our tests on 61 crystals, our DFT code and VASP agreed within 0.05 eV on a centre and 1 point on a share nine times in ten, but another choice of orbitals often changes a share by 10 to 60% of itself, and typically moves a centre by 0.1 eV, or by 0.3 for an early metal's d and 0.7 for a metal's p."}, "notes": ["Our DFT code projects the states on free atoms' orbitals, made orthogonal by Löwdin's method, and our own script averages over energy, so counts and shares are approximate.", "A shell's centre is the mean energy of the middle 80% of its filled states, over all its element's atoms, and its marks are the means around their 10% and 90% points. Its count includes its share of the bonds, so a formally empty shell has one too.", "Energies are from the Fermi level, and states are counted down to −12 eV, or −17 for Sn 5s and Sn 5p. A shell may have gaps between its marks, so its centre is a mean and needn't be a level. Weight in a distant band can pull a mark far out, and the centre too.", "Densities of states are of both spins, and are converged to about 5%, except beside narrow peaks and in dips. Those at the Fermi level are averaged over about 0.1 eV, so beside a steep edge they take in its tail.", "The rest of the states lies in shells that aren't named, such as most elements' outer s, or in no orbital, as between the atoms. Most metals' empty p shells aren't projected on, so their neighbours' counts and shares take in part of that weight.", "The empty d shell of Sr is projected on for the shares, and not for the counts.", "The d shell of Sr is wide enough to take in part of the neighbours' states, so its weight at the Fermi level can be too high.", "These states are calculated without spin–orbit coupling, which would split Sn 5p."], "structure": {"cell": {"a": 5.729, "c": 3.826}, "sites": [["Sr", "2e", 0, 0.5, 0.5], ["Ag", "1a", 0, 0, 0], ["Sn", "1c", 0.5, 0.5, 0]], "relaxed_in": "r²SCAN", "starting_structure": "a calculated one from the Alexandria database"}, "values": {"filled_shells": {"Ag 4d": {"electrons_per_atom": 9.9, "centre_eV": -4.62, "lower_mark_eV": -4.8, "upper_mark_eV": -4.5}, "Sn 5s": {"electrons_per_atom": 1.7, "centre_eV": -6.85, "lower_mark_eV": -7.5, "upper_mark_eV": -4.6}, "Sn 5p": {"electrons_per_atom": 3.9, "centre_eV": -1.34, "lower_mark_eV": -2.9, "upper_mark_eV": -0.4}}, "states_at_the_fermi_level_per_eV_per_atom": 0.44, "mean_states_per_eV_per_atom_in_ranges_from_the_fermi_level": {"−1.5 to 0 eV": 0.61, "−0.3 to 0 eV": 0.45, "0 to 0.3 eV": 0.28, "0 to 1.5 eV": 0.43}, "shares_at_the_fermi_level_percent": {"Sr 4d": 40, "Sn 5p": 39, "Sn 5s": 2, "Ag 4d": 1, "the rest": 18}, "states_at_the_fermi_level_per_eV_per_atom_of_its_element": {"Sr 4d": 0.35, "Ag 4d": 0.023, "Sn 5s": 0.03, "Sn 5p": 0.68}}, "ground_state": {"method": "r²SCAN", "program": "our DFT code", "energy_above_hull_meV_per_atom": 87, "magnetic_order": "none"}, "notes_on_the_results": {"notes": ["Within 1.5 eV of the Fermi level the density of states, per eV and atom and averaged over about 0.1 eV, is highest (0.81) at −0.85 eV. It stays above half of that from −2.12 to −0.43 eV, which reaches beyond those 1.5 eV. Within 1.5 eV of the Fermi level it is lowest (0.25) at +0.20 eV.", "The remaining notes are on the crystal's structure and ground state.", "Another structure of this formula, one built by analogy with a form of Ca₂AgSn, in space group Fm-3m, lies 23 meV per atom below the crystal."]}, "run_times": {"this_property": ["Our DFT code, r²SCAN single point with density of states, 2 runs (4 atoms, 324 k-points, 2,448-point k-mesh for the density of states): 39 s each on 4 vCPUs (Intel Xeon).", "Of these, the runs added for the analysis of the shells (methods run: r²SCAN) used 2.6 vCPU-minutes.", "Of these, the runs added for the analysis of the Fermi level (methods run: r²SCAN) used 2.6 vCPU-minutes.", "A calculation may also rest on runs that weren't added for it."]}}